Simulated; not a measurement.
{"layers_of": "dmap", "formula": "C5H12NO", "series": "Only the coverage changes.", "abbreviations": {"dmap": "1-dimethylamino-2-propoxide, C5H12NO"}, "face": "NiSi₂(111)", "about": "Part of a network of reactions for the thermal atomic layer deposition of NiSi2 on itself. The slab was cut from the crystal at rev-vdW-DF2's lattice (a = 5.437 Å), and is 10.9 Å thick, with its lowest 50% of atoms held and Si outermost. In rev-vdW-DF2 it had the lowest surface energy of 18 endings of 9 low-index faces that aren't polar, each in its smallest cell, at chemical potentials midway between those of the film's equilibria with its two neighbouring solids. In rev-vdW-DF2's tests of this slab with Cl, CO and an adatom, a finer k-mesh than the energies' moved an energy of adsorption by up to 0.02 eV (2.5%), a wider cell (where the site was the same) by 0.009 eV (1.1%), and more held layers by 0.01 eV (1.2%), where the percentages are of those energies' mean size.", "method": "Plane-wave PAW DFT in our DFT code. rev-vdW-DF2 made the structures and vibrations, from starts that learned potentials proposed, and r²SCAN+rVV10, optB88-vdW and RPBE are single points on those structures. optB88-vdW is close kin to rev-vdW-DF2, so their agreement shows little. RPBE has no dispersion, so it binds large fragments too weakly, to the slab and to each other. A star marks what is adsorbed. Energies are electronic, with no zero-point energy unless they say so. PET-MAD ran with D3 dispersion. The slab is Ni48Si96, with its lowest 72 atoms held, in a cell of 1.54 nm² by 32.5 Å, with a dipole correction. Its k-mesh is 2×2 shifted for structures and 2×2 shifted for energies, which are extrapolated from a Gaussian smearing of 0.2 eV. Each energy had a search for lower electronic states. rev-vdW-DF2's also tested for a magnet, and the other methods have spin only where it found one. Each layer is the lowest that was found with every copy whole and touching the slab, and with no atom of the slab over about 1.8 Å from its site. It has to repeat with the cell, so an order that doesn't fit is missed. Copies may not come within bonding distance, of about 1.25 single bonds, except by metal, Si or B atoms, or as bare P. Nothing here tests a layer against breaking up, or against a compound of the film. The cell holds only a few copies, and some counts can't pack evenly in it. So where the binding jumps, and by how much, depends on the cell as well as on the ligand. ", "known_errors": ["Against 9 binding energies of H, O and small molecules on Ru, Rh and Ir, derived from measurements, the mean absolute error was 0.33 eV (29% of the mean size) in rev-vdW-DF2, 0.49 (43%) in r²SCAN+rVV10, 0.33 (29%) in optB88-vdW and 0.29 (25%) in RPBE. In rev-vdW-DF2, all of them were too strong. RPBE's error is mostly that of NH₃ and two alkanes, which it binds too weakly or not at all. In rev-vdW-DF2, 7 differences between them of over 0.2 eV (0.61 on average) were 25% off, and 100% had the right sign. So rev-vdW-DF2 missed our pass mark (0.2 eV and 25%, with differences under 50% off and 85% right in sign). Trends between faces are barely tested. No measured case had a halogen, a precursor or a large ligand, or was on Mo or a compound.", "Against the 7 densest layers seen in vacuum on Ru and Rh, the mean absolute error was 0.10 of a layer (17% of the mean size) in rev-vdW-DF2, 0.14 (23%) in r²SCAN+rVV10, 0.10 (17%) in optB88-vdW and 0.08 (14%) in RPBE. Ours end where one more molecule binds by under 30 kT, partly at assumed temperatures, and Cl's and Br's were 56% and 31% too dense in rev-vdW-DF2, though slow sticking may limit the measured ones. Against 2 measured falls of binding with coverage on Ru, the mean absolute error was 0.18 eV (41% of the mean size) in rev-vdW-DF2, 0.15 (34%) in r²SCAN+rVV10, 0.18 (40%) in optB88-vdW and 0.07 (16%) in RPBE. So rev-vdW-DF2 met our pass mark (20% in the layers, and 0.2 eV and 50% in the falls). No measured case was of a large ligand, or on Mo or a compound.", "For 42 random fragments and faces, a search twice as long from another seed differed by 0.010 eV a copy on average over 216 counts (4% of their mean change with coverage), and 0.24 at worst, where no atom of the slab had moved by over 0.8 Å. Where one had, it was 0.037 eV a copy on average over 69 counts (11% of their mean change with coverage), and 0.23 at worst.", "In 54 random cases with no spin in the narrower cells, VASP's r²SCAN+rVV10 gave the changes in a copy's mean energy with coverage within 0.011 eV of this program's on average (2.4% of their mean size), and 0.05 eV at worst."], "search": "At each count the learned potential PET-MAD began 48 to 96 relaxations, of ordered and random arrangements and of changes to the lowest. Another learned potential also ranked the lowest, with short anneals. DFT relaxed up to 5 of each count, and a lower one may exist.", "reaction": "5 CH4(g) + H2O(g) + NH3(g) → dmap* + 6.5 H2(g)", "how_to_read": "A further copy's energy is the mean for those added since the row before. Structures have z from the clean slab's highest atom, and leave out H. Distances between copies leave out H.", "clean_face_in_rev-vdW-DF2": {"sides_Å": [[13.32, 0.0], [-6.66, 11.53]], "repeats_of_its_smallest_cell": 12, "work_function_eV": 4.74, "highest_atoms_Å": "Si -1.11 9.62 -1.45; Si -1.11 5.77 -1.45; Si 2.22 7.70 -1.45; Si 5.55 9.62 -1.45; Si 2.22 3.85 -1.45; Si 5.55 5.77 -1.45; Si 8.88 7.69 -1.45; Si 2.22 0.01 -1.45; Si 5.55 1.93 -1.45; Si 8.88 3.85 -1.45; Si 8.88 0.01 -1.45; Si 12.21 1.93 -1.45; Ni -2.22 7.69 -0.73; Ni 11.10 3.85 -0.73; Ni 1.11 5.77 -0.73; Ni 4.44 7.69 -0.73; Ni 1.11 1.93 -0.73; Ni 4.44 3.85 -0.73; Ni 7.77 5.77 -0.73; Ni 7.77 9.62 -0.73; Ni 4.44 0.01 -0.73; Ni 7.77 1.93 -0.73; Ni 1.11 9.62 -0.73; Ni 11.10 0.01 -0.73; Si -3.33 9.62 0.00; Si -3.33 5.77 0.00; Si 0.00 7.70 0.00; Si 3.33 9.62 0.00; Si 0.00 3.85 0.00; Si 3.33 5.77 0.00; Si 6.66 7.69 0.00; Si 0.00 0.00 0.00; Si 3.33 1.93 0.00; Si 6.66 3.85 0.00; Si 6.66 0.01 0.00; Si 9.99 1.93 0.00"}, "layers": [{"copies": 1, "per_nm²": 0.7, "each_further_copy_eV": {"rev-vdW-DF2": 2.63, "r²SCAN+rVV10": 2.96, "optB88-vdW": 2.47, "RPBE": 5.06, "range": "2.59 eV, 79% of their mean size (0.49 eV without RPBE)", "signs": "agree"}, "in_rev-vdW-DF2": {"copies_by_their_bonds": {"N to 1 Si; O to 1 Si": 1}, "bonds_to_the_slab_Å": {"N–Si": "2.17", "O–Si": "1.68"}, "mean_bader_charge_e": -0.78, "work_function_eV": 3.82, "largest_move_of_a_slab_atom_Å": 0.1, "structure_Å": "C -3.19 11.25 3.54; C -4.03 10.83 2.35; O -3.37 9.72 1.72; C -5.47 10.42 2.72; N -6.55 11.35 2.25; C -7.85 10.78 2.69; C -6.40 12.71 2.82"}}, {"copies": 2, "per_nm²": 1.3, "each_further_copy_eV": {"rev-vdW-DF2": 2.61, "r²SCAN+rVV10": 2.98, "optB88-vdW": 2.41, "RPBE": 5.16, "range": "2.75 eV, 84% of their mean size (0.57 eV without RPBE)", "signs": "agree"}, "mean_of_all_copies_eV": {"rev-vdW-DF2": 2.62, "r²SCAN+rVV10": 2.97, "optB88-vdW": 2.44, "RPBE": 5.11}, "in_rev-vdW-DF2": {"copies_by_their_bonds": {"N to 1 Si; O to 1 Si": 2}, "bonds_to_the_slab_Å": {"N–Si": "2.20 to 2.21", "O–Si": "1.69 to 1.70"}, "to_the_nearest_other_copy_Å": "3.60", "mean_bader_charge_e": -0.8, "work_function_eV": 3.22, "largest_move_of_a_slab_atom_Å": 0.09, "structure_Å": "C 10.13 7.43 3.56; C 9.30 6.99 2.36; O 9.99 5.88 1.75; C 7.87 6.57 2.73; N 6.79 7.50 2.27; C 5.50 6.93 2.70; C 6.94 8.86 2.84; C 3.47 3.53 3.55; C 2.62 3.13 2.36; O 3.26 2.01 1.72; C 1.17 2.74 2.73; N 0.11 3.69 2.27; C -1.20 3.15 2.72; C 0.29 5.05 2.84"}}, {"copies": 3, "per_nm²": 2.0, "each_further_copy_eV": {"rev-vdW-DF2": 2.57, "r²SCAN+rVV10": 2.97, "optB88-vdW": 2.34, "RPBE": 5.22, "range": "2.88 eV, 88% of their mean size (0.63 eV without RPBE)", "signs": "agree"}, "mean_of_all_copies_eV": {"rev-vdW-DF2": 2.6, "r²SCAN+rVV10": 2.97, "optB88-vdW": 2.4, "RPBE": 5.15}, "in_rev-vdW-DF2": {"copies_by_their_bonds": {"N to 1 Si; O to 1 Si": 3}, "bonds_to_the_slab_Å": {"N–Si": "2.24", "O–Si": "1.70"}, "to_the_nearest_other_copy_Å": "3.61 to 3.62", "mean_bader_charge_e": -0.81, "work_function_eV": 2.83, "largest_move_of_a_slab_atom_Å": 0.08, "structure_Å": "C 10.13 7.40 3.58; C 9.29 6.98 2.38; O 9.96 5.87 1.76; C 7.85 6.59 2.74; N 6.79 7.54 2.30; C 5.48 7.00 2.74; C 6.97 8.89 2.87; C 3.47 11.24 3.58; C 2.64 10.82 2.38; O 3.30 9.71 1.76; C 1.19 10.43 2.74; N 0.13 11.38 2.31; C -1.18 10.84 2.74; C 0.31 12.73 2.87; C 3.47 3.56 3.58; C 2.64 3.13 2.38; O 3.30 2.02 1.76; C 1.19 2.74 2.74; N 0.13 3.69 2.31; C -1.18 3.15 2.74; C 0.31 5.04 2.87"}}, {"copies": 4, "per_nm²": 2.6, "each_further_copy_eV": {"rev-vdW-DF2": 3.52, "r²SCAN+rVV10": 3.89, "optB88-vdW": 3.14, "RPBE": 5.86, "range": "2.72 eV, 66% of their mean size (0.75 eV without RPBE)", "signs": "agree"}, "mean_of_all_copies_eV": {"rev-vdW-DF2": 2.83, "r²SCAN+rVV10": 3.2, "optB88-vdW": 2.59, "RPBE": 5.32}, "in_rev-vdW-DF2": {"copies_by_their_bonds": {"N to 1 Si; O to 1 Si": 2, "O to 1 Si": 2}, "bonds_to_the_slab_Å": {"N–Si": "2.11 to 2.17", "O–Si": "1.68 to 1.69"}, "to_the_nearest_other_copy_Å": "3.03 to 3.18", "mean_bader_charge_e": -0.83, "work_function_eV": 3.31, "largest_move_of_a_slab_atom_Å": 0.12, "structure_Å": "C -3.25 11.28 3.55; C -4.09 10.83 2.36; O -3.43 9.72 1.74; C -5.52 10.42 2.73; N -6.59 11.35 2.26; C -7.90 10.81 2.70; C -6.42 12.70 2.84; C 10.54 3.38 3.60; C 9.50 2.72 2.72; O 10.16 1.83 1.79; C 8.48 1.91 3.52; N 9.10 0.84 4.32; C 8.80 0.94 5.74; C 8.79 -0.48 3.81; C 1.04 4.46 3.85; C 0.60 5.05 2.52; O -0.03 4.03 1.75; C -0.35 6.25 2.70; N 0.14 7.57 2.18; C -0.77 8.62 2.69; C 1.52 7.86 2.63; C 4.88 3.67 3.42; C 5.79 4.57 2.59; O 6.60 3.75 1.74; C 6.74 5.42 3.44; N 6.07 6.26 4.42; C 5.17 7.22 3.79; C 7.05 6.94 5.25"}}, {"copies": 5, "per_nm²": 3.3, "each_further_copy_eV": {"rev-vdW-DF2": 3.56, "r²SCAN+rVV10": 3.98, "optB88-vdW": 3.22, "RPBE": 6.35, "range": "3.13 eV, 73% of their mean size (0.76 eV without RPBE)", "signs": "agree"}, "mean_of_all_copies_eV": {"rev-vdW-DF2": 2.98, "r²SCAN+rVV10": 3.36, "optB88-vdW": 2.71, "RPBE": 5.53}, "in_rev-vdW-DF2": {"copies_by_their_bonds": {"O to 1 Si": 3, "N to 1 Si; O to 1 Si": 2}, "bonds_to_the_slab_Å": {"N–Si": "2.08 to 2.15", "O–Si": "1.68 to 1.70"}, "to_the_nearest_other_copy_Å": "3.10 to 3.36", "mean_bader_charge_e": -0.83, "work_function_eV": 3.22, "largest_move_of_a_slab_atom_Å": 0.14, "structure_Å": "C 6.89 4.58 4.05; C 7.50 4.75 2.66; O 6.88 3.78 1.79; C 9.02 4.54 2.74; N 9.91 5.62 2.20; C 11.30 5.30 2.63; C 9.54 6.94 2.75; C 7.35 9.56 3.19; C 6.15 8.87 2.58; O 6.61 7.74 1.80; C 5.08 8.38 3.57; N 5.55 7.72 4.79; C 5.82 8.66 5.87; C 4.56 6.76 5.25; C 1.66 8.70 3.29; C 0.29 8.86 2.67; O 0.08 7.73 1.79; C -0.90 8.86 3.62; N -1.01 9.99 4.55; C -2.40 10.17 4.95; C -0.19 9.82 5.75; C 1.66 4.89 3.45; C 2.58 4.48 2.32; O 3.21 5.66 1.79; C 3.66 3.46 2.72; N 3.46 2.07 2.23; C 4.64 1.28 2.67; C 2.23 1.46 2.78; C 8.34 1.16 3.24; C 9.66 0.77 2.60; O 10.15 1.82 1.75; C 10.74 0.48 3.64; N 11.01 1.62 4.52; C 10.83 1.31 5.93; C 12.31 2.21 4.27"}}, {"copies": 6, "per_nm²": 3.9, "each_further_copy_eV": {"rev-vdW-DF2": 5.07, "r²SCAN+rVV10": 5.44, "optB88-vdW": 4.65, "RPBE": 7.66, "range": "3.01 eV, 53% of their mean size (0.79 eV without RPBE)", "signs": "agree"}, "mean_of_all_copies_eV": {"rev-vdW-DF2": 3.33, "r²SCAN+rVV10": 3.7, "optB88-vdW": 3.04, "RPBE": 5.89}, "in_rev-vdW-DF2": {"copies_by_their_bonds": {"O to 1 Si": 5, "N to 1 Si; O to 1 Si": 1}, "bonds_to_the_slab_Å": {"N–Si": "2.01", "O–Si": "1.67 to 1.69"}, "to_the_nearest_other_copy_Å": "3.01 to 3.37", "mean_bader_charge_e": -0.82, "work_function_eV": 3.46, "largest_move_of_a_slab_atom_Å": 0.21, "structure_Å": "C 7.17 4.56 4.13; C 7.63 4.78 2.70; O 6.98 3.81 1.85; C 9.15 4.60 2.70; N 10.03 5.66 2.08; C 11.41 5.33 2.52; C 9.67 7.00 2.58; C 7.37 8.88 3.63; C 6.12 8.47 2.89; O 6.47 7.58 1.81; C 5.18 7.67 3.81; N 5.18 8.11 5.21; C 4.61 9.43 5.41; C 4.54 7.14 6.07; C 1.78 8.78 3.02; C 0.30 8.68 2.73; O 0.05 7.67 1.74; C -0.47 8.26 3.99; N -0.33 9.21 5.09; C -1.14 10.39 4.85; C -0.69 8.59 6.36; C 1.58 5.14 3.46; C 2.69 4.71 2.53; O 3.15 5.84 1.76; C 3.92 4.20 3.28; N 3.67 3.02 4.11; C 4.53 1.90 3.78; C 3.69 3.30 5.54; C 8.25 0.57 2.91; C 9.73 0.86 2.87; O 10.05 1.85 1.87; C 10.28 1.31 4.24; N 9.46 2.23 5.04; C 8.55 1.54 5.96; C 10.28 3.15 5.82; C -0.07 2.10 2.74; C 0.19 0.63 3.02; O 0.48 -0.08 1.80; C 1.36 0.47 4.01; N 0.92 0.09 5.36; C 0.28 1.18 6.08; C 1.98 -0.51 6.14"}}, {"copies": 7, "per_nm²": 4.6, "each_further_copy_eV": {"rev-vdW-DF2": 5.48, "r²SCAN+rVV10": 5.79, "optB88-vdW": 5.1, "RPBE": 9.41, "signs": "agree"}, "mean_of_all_copies_eV": {"rev-vdW-DF2": 3.63, "r²SCAN+rVV10": 4.0, "optB88-vdW": 3.33, "RPBE": 6.39}, "in_rev-vdW-DF2": {"copies_by_their_bonds": {"O to 1 Si": 6, "N to 1 Si; O to 1 Si": 1}, "bonds_to_the_slab_Å": {"N–Si": "2.02", "O–Si": "1.66 to 1.69"}, "to_the_nearest_other_copy_Å": "2.80 to 3.22", "mean_bader_charge_e": -0.82, "work_function_eV": 3.45, "largest_move_of_a_slab_atom_Å": 0.31}}, {"copies": 8, "per_nm²": 5.2, "mean_of_all_copies_eV": {"r²SCAN+rVV10": 4.73, "optB88-vdW": 4.01, "RPBE": 7.26}, "in_rev-vdW-DF2": {"copies_by_their_bonds": {"O to 1 Si": 6, "N to 1 Si; O to 1 Si": 1, "N to 1 Si; O to 1 Ni and 1 Si": 1}, "bonds_to_the_slab_Å": {"N–Si": "1.98 to 2.04", "O–Ni": "2.12", "O–Si": "1.69 to 1.76"}, "to_the_nearest_other_copy_Å": "2.70 to 3.01", "mean_bader_charge_e": -0.83, "work_function_eV": 2.99, "largest_move_of_a_slab_atom_Å": 1.12}}, {"copies": 9, "per_nm²": 5.9, "mean_of_all_copies_eV": {"r²SCAN+rVV10": 5.66, "optB88-vdW": 4.9, "RPBE": 8.31}, "in_rev-vdW-DF2": {"copies_by_their_bonds": {"O to 1 Si": 6, "N to 1 Si; O to 1 Ni and 1 Si": 3}, "bonds_to_the_slab_Å": {"N–Si": "1.95", "O–Ni": "2.07", "O–Si": "1.75 to 1.84"}, "to_the_nearest_other_copy_Å": "2.62 to 2.80", "mean_bader_charge_e": -0.83, "work_function_eV": 2.23, "largest_move_of_a_slab_atom_Å": 0.93, "structure_Å": "C 1.16 3.60 4.36; C 0.00 4.30 3.67; O -0.21 3.78 2.32; C -1.21 4.10 4.64; N -1.02 4.65 6.00; C -2.31 4.84 6.63; C -0.13 3.95 6.94; C 7.82 -0.25 4.35; C 6.66 0.46 3.67; O 6.45 -0.06 2.32; C 5.45 0.26 4.64; N 5.64 0.80 6.00; C 4.35 0.99 6.64; C 6.54 0.11 6.94; C 7.82 7.44 4.35; C 6.66 8.15 3.67; O 6.45 7.63 2.32; C 5.45 7.95 4.64; N 5.64 8.49 6.00; C 4.35 8.68 6.64; C 6.54 7.80 6.94; C 8.56 4.51 4.60; C 7.24 4.38 3.87; O 7.43 3.76 2.57; C 6.36 3.60 4.91; N 6.11 4.43 6.11; C 4.69 4.66 6.37; C 6.75 3.92 7.32; C 15.21 0.66 4.60; C 13.90 0.53 3.87; O 14.09 -0.09 2.57; C 13.02 -0.25 4.91; N 12.77 0.58 6.11; C 11.35 0.82 6.36; C 13.41 0.07 7.32; C 1.90 8.35 4.60; C 0.58 8.22 3.87; O 0.77 7.60 2.57; C -0.30 7.44 4.91; N -0.55 8.27 6.11; C -1.97 8.51 6.37; C 0.09 7.76 7.32; C 3.84 2.61 2.59; C 4.83 3.67 2.19; O 5.41 3.48 0.92; C 4.64 5.13 2.42; N 3.49 5.79 1.77; C 2.30 5.16 2.32; C 3.53 7.18 2.24; C 10.50 -1.23 2.59; C 11.49 -0.18 2.19; O 12.07 -0.37 0.92; C 11.30 1.29 2.42; N 10.15 1.95 1.77; C 8.96 1.32 2.32; C 10.19 3.34 2.23; C -2.82 6.46 2.59; C -1.83 7.51 2.19; O -1.25 7.32 0.92; C -2.02 8.98 2.42; N -3.17 9.64 1.77; C -4.36 9.01 2.32; C -3.13 11.03 2.24"}}], "denser_layers": "The search stopped once further copies bound over 3.5 eV more weakly than a lone one on PET-MAD. Beyond 7 in the cell further copies bind over 3.5 eV more weakly than a lone one in rev-vdW-DF2, so those rows are forced packings. A real layer may saturate well before that, or take up more by rebuilding the face further.", "whether_the_methods_agree_on_further_copies": {"margin_eV": 0.05, "on_each_member's_sign": {"agree": 7, "disagree": 0}, "on_each_pair's_order": {"agree": 17, "disagree": 3, "too_close_to_tell": 1}}, "doubts": ["Some of these results are doubtful; see the notes after them."], "notes_on_the_results": {"doubts": ["With 8, 9 in the cell, atoms of the slab move by up to 1.1 Å, which the listed structures don't show. So those energies include a lifting of atoms or a rebuilding of the face, which wasn't searched for itself. They can lie several eV a cell above the lowest, so no further copy's energy is listed between such a row and the next."]}, "run_times": ["a search for a fragment's layers with the learned potential PET-MAD (315 atoms): 14,508 s on 16 vCPUs (AMD EPYC).", "anneals by molecular dynamics, and relaxations with a learned potential, and not DFT, 9 runs (163 to 315 atoms): 108 to 190 s each on one shared H100.", "relaxations with a learned potential, and not DFT, 9 runs (163 to 315 atoms): 2 to 6 s each on one shared H100.", "rev-vdW-DF2 relaxation of a slab in our DFT code, 37 runs (144 to 315 atoms): 56 to 1,153 s each on 16 vCPUs (AMD EPYC).", "rev-vdW-DF2 single point on a slab in our DFT code, with a search for lower electronic states, 11 runs (144 to 315 atoms): 79 to 1,360 s each on 16 vCPUs (AMD EPYC).", "r²SCAN+rVV10 single point on a slab in our DFT code, with a search for lower electronic states, 10 runs (144 to 315 atoms): 226 to 642 s each on 16 vCPUs (AMD EPYC).", "optB88-vdW single point on a slab in our DFT code, with a search for lower electronic states, 10 runs (144 to 315 atoms): 64 to 245 s each on 16 vCPUs (AMD EPYC).", "RPBE single point on a slab in our DFT code, with a search for lower electronic states, 10 runs (144 to 315 atoms): 70 to 119 s each on 16 vCPUs (AMD EPYC, Intel Xeon)."]}